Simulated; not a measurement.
{"formula": "Zr8Pd3Cu", "space_group": "P4/mmm", "property": "electric field gradients and quadrupole couplings", "method": {"name": "r²SCAN", "program": "our DFT code", "known_error": "In our tests on 74 crystals, 83 quadrupole couplings of various elements lay typically 10% from the measured ones, and within 25% four times in five, though small ones can be far off."}, "notes": ["The gradients are for atoms at rest. Vzz is the tensor's principal value of largest size. A coupling is the size of eQVzz/h, for the isotope's tabulated quadrupole moment Q (Stone, IAEA, INDC(NDS)-0833, 2021). A site's number counts its element's sites in the structure's order."], "caution": "Some of these results are doubtful; see the notes after them.", "structure": {"cell": {"a": 3.303, "c": 21.845}, "sites": [["Zr", "2g", 0, 0, 0.1721], ["Zr", "2g", 0, 0, 0.3291], ["Zr", "2h", 0.5, 0.5, 0.0784], ["Zr", "2h", 0.5, 0.5, 0.4236], ["Pd", "1a", 0, 0, 0], ["Pd", "2h", 0.5, 0.5, 0.2505], ["Cu", "1b", 0, 0, 0.5]], "relaxed_in": "r²SCAN", "starting_structure": "a guess, made by putting other elements into another crystal's structure, and relaxing or resizing it with learned potentials"}, "values": {"sites": {"Zr1": {"Vzz_1e21_V_per_m2": 3.26, "asymmetry": 0.0, "isotope": "91Zr", "quadrupole_coupling_size_MHz": 13.9, "highest_NQR_line_MHz": 4.17}, "Zr2": {"Vzz_1e21_V_per_m2": 0.93, "asymmetry": 0.0, "isotope": "91Zr", "quadrupole_coupling_size_MHz": 3.96, "highest_NQR_line_MHz": 1.19}, "Zr3": {"Vzz_1e21_V_per_m2": 3.01, "asymmetry": 0.0, "isotope": "91Zr", "quadrupole_coupling_size_MHz": 12.8, "highest_NQR_line_MHz": 3.84}, "Zr4": {"Vzz_1e21_V_per_m2": 2.56, "asymmetry": 0.0, "isotope": "91Zr", "quadrupole_coupling_size_MHz": 10.9, "highest_NQR_line_MHz": 3.27}, "Pd1": {"Vzz_1e21_V_per_m2": -5.93, "asymmetry": 0.0, "isotope": "105Pd", "quadrupole_coupling_size_MHz": 94.6, "highest_NQR_line_MHz": 28.4}, "Pd2": {"Vzz_1e21_V_per_m2": -6.37, "asymmetry": 0.0, "isotope": "105Pd", "quadrupole_coupling_size_MHz": 102, "highest_NQR_line_MHz": 30.5}, "Cu": {"Vzz_1e21_V_per_m2": -4.8, "asymmetry": 0.0, "Vzz_axis": "along c", "isotope": "63Cu", "quadrupole_coupling_size_MHz": 25.6, "highest_NQR_line_MHz": 12.8}}}, "ground_state": {"method": "r²SCAN", "program": "our DFT code", "energy_above_hull_meV_per_atom": 3, "magnetic_order": "none"}, "notes_on_the_results": {"notes": ["By Löwdin's projections, Cu's d orbitals hold 9.68 electrons, and dxy + dx²−y² − (dxz + dyz)/2 − dz² is −0.04, with z along the axis of Vzz. These counts move charge from anions to cations, so they compare only between sites with like neighbours, and to about 0.03 electron. A positive imbalance makes Vzz more positive, but uneven p orbitals, which aren't counted, often outweigh it.", "The gradient at Pd1 and Pd2 is what is left of large parts that cancel. In our repeats of gradients over 0.3 × 10²¹ V/m² that passed our other checks, our DFT code's and VASP's sizes differed by over a quarter at 3 of 36 sites of Pd and 12 of 55 of Pt.", "At Zr1, Zr2, Zr3, Zr4, Pd1 and Pd2, a coarser mesh of k-points may change the gradient by up to a quarter, or by 0.04 × 10²¹ V/m² where it is small."]}, "run_times": {"this_property": ["Our DFT code, r²SCAN single point with electric field gradients (12 atoms, 784 k-points): 16 s on 16 vCPUs (AMD EPYC).", "Our DFT code, r²SCAN single point with electric field gradients (12 atoms, 484 k-points): 30 s on 4 vCPUs (AMD EPYC).", "Our DFT code, r²SCAN single point (12 atoms, 484 k-points): 40 s on 4 vCPUs (AMD EPYC).", "Together these used 8.9 vCPU-minutes."]}}